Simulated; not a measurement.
{"formula": "K4Nb2Si8O23", "space_group": "P-1", "property": "spin–orbit splittings at the band edges", "method": {"name": "r²SCAN with spin–orbit coupling", "program": "dft", "known_error": "In our tests on 11 semiconductors with no atom heavier than tellurium, r²SCAN's split-off energies were typically 5% under the measured ones (in Carrier and Wei, arXiv:cond-mat/0403409), while its gaps are usually too narrow, and its spin splittings have had only one test against measurement (Sakano et al., arXiv:1205.3005)."}, "notes": ["The bands, and so the gap, were made self-consistent with spin–orbit coupling, with no atom moved.", "The crystal has an inversion, which with time reversal keeps every level twofold, so no band's spins are split.", "Coordinates of k are in the reciprocal axes of the conventional cell.", "The remaining notes are on the crystal's structure and ground state.", "In a wide-gap oxide of Ti, V, Nb, Ta, Mo or W, the gap in r²SCAN is typically 0 to 15% below the measured edge of absorption, by our tests."], "structure": {"cell": {"a": 6.751, "b": 7.84, "c": 10.969, "alpha": 76.22, "beta": 89.83, "gamma": 72.34}, "sites": [["K", "2i", 0.2768, 0.2503, 0.4737], ["K", "2i", 0.3285, 0.1802, 0.1433], ["Nb", "2i", 0.2145, 0.7838, 0.6989], ["Si", "2i", 0.0188, 0.4077, 0.7822], ["Si", "2i", 0.1782, 0.8045, 0.0134], ["Si", "2i", 0.1746, 0.7968, 0.3801], ["Si", "2i", 0.4773, 0.3234, 0.7705], ["O", "1a", 0, 0, 0], ["O", "2i", 0.0042, 0.3792, 0.2521], ["O", "2i", 0.0497, 0.0079, 0.3114], ["O", "2i", 0.0964, 0.648, 0.3263], ["O", "2i", 0.0808, 0.6442, 0.0831], ["O", "2i", 0.1515, 0.7511, 0.5284], ["O", "2i", 0.2588, 0.7777, 0.8813], ["O", "2i", 0.2611, 0.2752, 0.795], ["O", "2i", 0.372, 0.8019, 0.1032], ["O", "2i", 0.3861, 0.9114, 0.643], ["O", "2i", 0.4205, 0.7583, 0.3475], ["O", "2i", 0.4451, 0.5392, 0.7419]], "relaxed_in": "r²SCAN", "starting_structure": "a calculated one from the Materials Project"}, "values": {"r²SCAN_gap_without_the_coupling_eV": 4.52, "r²SCAN_gap_with_the_coupling_eV": 4.52, "valence_top_at": "zone-boundary point k = (0, 0.5, 0)", "conduction_bottom_at": "zone-boundary point k = (0, 0.5, 0)", "valence_spin_splitting_meV": 0, "valence_spin_splitting_coefficient_α_eV_Å": 0, "conduction_spin_splitting_meV": 0, "conduction_spin_splitting_coefficient_α_eV_Å": 0}, "ground_state": {"method": "r²SCAN", "program": "dft", "energy_above_hull_meV_per_atom": 0, "magnetic_order": "none"}, "notes_on_the_results": {"notes": ["Without the coupling, neither edge is a threefold level that lies clear of the other bands, so no split-off energy is given."]}, "run_times": {"this_property": ["r²SCAN+SOC single point with band energies (37 atoms, 24 k-points, with a search for the band edges over many further k-points): 42 s on 16 vCPUs (AMD EPYC)."]}}